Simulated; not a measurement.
{"formula": "WNiB2", "space_group": "Pnma", "property": "plasma frequency and Fermi velocity", "method": {"name": "r²SCAN", "program": "The DFT code and BoltzTraP2 26.3.1", "known_error": "In our tests on 28 metals, its plasma frequencies missed the measured ones by 13% in the median and were mostly too high, most of all in the magnets Fe and FeSn, at 1.7 and 2.6 times the measured."}, "notes": ["BoltzTraP2 interpolated the bands from 256 irreducible k-points. The sums over the Fermi surface are at 300 K, without spin–orbit coupling. The plasma frequency is Drude's, unscreened. All electrons are taken to have one mean free path λ, which isn't calculated. Correlations that make electrons heavier are left out."], "values": {"plasma_frequency_eV": 3.32, "rms_fermi_velocity_1e5_m_per_s": 4.21, "resistivity_times_mean_free_path_1e-16_ohm_m2": 19.8, "lowest_plasma_frequency_eV": 3.1, "highest_plasma_frequency_eV": 3.56, "resistivity_times_mean_free_path_along_best_axis_1e-16_ohm_m2": 17.4, "resistivity_times_mean_free_path_along_worst_axis_1e-16_ohm_m2": 22.2}, "structure": {"cell": {"a": 5.998, "b": 3.053, "c": 7.936}, "sites": [["W", "4c", 0.1264, 0.25, 0.1249], ["Ni", "4c", 0.0038, 0.25, 0.6187], ["B", "4c", 0.1746, 0.25, 0.8294], ["B", "4c", 0.2362, 0.25, 0.4214]], "relaxed_in": "r²SCAN", "starting_structure": "a calculated one from the Alexandria database"}, "ground_state": {"method": "r²SCAN", "program": "dft", "energy_above_hull_meV_per_atom": 32, "magnetic_order": "none"}, "notes_on_the_results": {"notes": ["The plasma frequency is 3.56 eV along b, 3.27 along a and 3.10 along c, with a root mean square of 3.32. On their own k-mesh, these sums have 0.22 states per eV and atom at the Fermi level.", "The resistivity times λ is 17.4 × 10⁻¹⁶ Ω m² along b, 20.4 along a and 22.2 along c, with a harmonic mean of 19.8."]}, "run_times": {"this_property": ["r²SCAN single point with band energies, 3 runs (16 atoms, 300 k-points): from 10 s (bands at 105 k-points) to 13 s (bands at 320 k-points) on 16 vCPUs (AMD EPYC), summing to 34 s.", "BoltzTraP2, band interpolation and Boltzmann transport, 2 runs (16 atoms, 8 bands): 3 s (105 irreducible k-points) and 3 s (256 irreducible k-points) on 4 vCPUs (AMD EPYC).", "Together these used 9.5 vCPU-minutes."]}}